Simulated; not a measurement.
{"formula": "MgTiRhIn", "space_group": "F-43m", "property": "relaxed structure and formation energy", "method": {"name": "r²SCAN", "program": "dft", "known_error": "On alloys and other crystals with few anions or none in our tests, it missed measured formation enthalpies by 0.05 eV per atom and volumes by 1.5% on average. Its competing phases and elements may have used any of our builds. Put on one zero, their energies agreed within 0.13 meV per atom in nine of ten, but about one magnetic run in fifty ended in another state."}, "notes": ["A learned potential took the relaxation's first steps, and DFT finished it. No distortion of lower symmetry was looked for, except any that an order of spins or orbitals brings, so the crystal may be unstable against one.", "The hull is built from a list of measured and predicted phases of these elements, in the same method. Most of those were relaxed by a learned potential and then loosely by DFT, which in a few left the potential's cell as it was.", "In our tests the cohesive energies of 22 transition metals missed by 0.4 eV per atom on average, and a compound carries its elements' errors in proportion.", "Our list of phases has no other structure of this formula, so none was compared.", "In an intermetallic compound, boride, carbide or silicide of a transition metal, the gap in r²SCAN can be too wide as well as too narrow."], "caution": "Some of these results are doubtful; see the notes after them.", "values": {"formation_energy_eV_per_atom": -0.45, "energy_above_hull_meV_per_atom": 74, "cohesive_energy_eV_per_atom": 4.01, "band_gap_eV": 0.63, "gap_is_direct": false, "least_direct_gap_eV": 1.29, "density_g_per_cm3": 7.25, "volume_Å3_per_atom": 16.6, "magnetic_order": "none", "dimensions_of_bonding": 3, "is_polar": false, "nearest_neighbours_Å": {"Mg–In": 2.78, "Mg–Ti": 2.78, "Ti–Rh": 2.78}, "neighbours": {"Mg": "4 Ti at 2.78 Å, 4 In at 2.78 Å and 6 Rh at 3.21 Å", "Ti": "4 Mg at 2.78 Å, 4 Rh at 2.78 Å and 6 In at 3.21 Å", "Rh": "4 Ti at 2.78 Å, 4 In at 2.78 Å and 6 Mg at 3.21 Å", "In": "4 Mg at 2.78 Å, 4 Rh at 2.78 Å and 6 Ti at 3.21 Å"}, "lowest_mixture_of_other_formulas": [{"formula": "MgTiRh2", "space_group": "P4/mmm", "share_of_atoms": 0.409, "formation_energy_eV_per_atom": -0.838, "structure_is_from": "OQMD"}, {"formula": "Ti5Rh2In4", "space_group": "Pbam", "share_of_atoms": 0.25, "formation_energy_eV_per_atom": -0.49, "structure_is_by_analogy": true}, {"formula": "Mg2In", "space_group": "P-62m", "share_of_atoms": 0.222, "formation_energy_eV_per_atom": -0.13, "structure_is_from": "the Materials Project"}, {"formula": "Ti2In5", "space_group": "P4/mbm", "share_of_atoms": 0.119, "formation_energy_eV_per_atom": -0.251, "structure_is_from": "the Materials Project"}], "energy_above_that_mixture_meV_per_atom": 74}, "structure": {"cell": {"a": 6.428}, "sites": [["Mg", "4a", 0, 0, 0], ["Ti", "4c", 0.25, 0.25, 0.25], ["Rh", "4b", 0.5, 0.5, 0.5], ["In", "4d", 0.75, 0.75, 0.75]], "relaxed_in": "r²SCAN", "before_relaxation": {"source": "a calculated one from the Open Quantum Materials Database", "space_group": "F-43m", "cell": {"a": 6.461}, "sites": [["Mg", "4a", 0, 0, 0], ["Ti", "4c", 0.25, 0.25, 0.25], ["Rh", "4b", 0.5, 0.5, 0.5], ["In", "4d", 0.75, 0.75, 0.75]]}}, "notes_on_the_results": {"notes": ["With a gap as narrow as this crystal's, r²SCAN can put the wrong valley lowest, as it does in Ge.", "The formation energy is relative to hcp Mg, ω-Ti (lower in r²SCAN than its usual form), fcc Rh and tetragonal In.", "No moments survive from a start with parallel spins.", "The band gap is indirect, from L to X. The least direct gap lies at L."]}, "run_times": {"relaxation_and_ground_state": ["The learned potential PET-MAD, first guess at the structure, which DFT may not use (4 atoms): 13 s on 4 vCPUs (Intel Xeon).", "r²SCAN single point, 2 runs (4 atoms): 5 s (8×8×8 k-mesh) and 6 s (5×5×5 k-mesh, spin-polarised) on 4 vCPUs (Intel Xeon).", "r²SCAN relaxation (4 atoms, 7×7×7 k-mesh, 5 steps): 9 s on 4 vCPUs (Intel Xeon).", "r²SCAN single point with band energies, 2 runs (4 atoms, 7×7×7 k-mesh): 4 s (bands at 6 k-points) and 7 s (bands at 72 k-points) on 4 vCPUs (Intel Xeon).", "Together these used 2.9 vCPU-minutes."]}}